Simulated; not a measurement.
{"material": "amorphous Zr₅₈Bi₁₉Ti₁₆Hf₇ oxide", "nominal_atomic_percent": {"Bi": 6.54, "Hf": 2.41, "O": 65.58, "Ti": 5.51, "Zr": 19.97}, "how_its_cells_were_made": "The learned potential PET-MAD-S 1.6 cooled 6 melts of about 100 atoms (starting temperature 3500 to 4300 K) at 77 to 260 K/ps, with its pressure corrected to DFT's, to 45% of their starting temperature, and then to 300 K in a few ps. VASP, in r²SCAN+rVV10 without spin, then relaxed each glass's atoms and volume at 0 K. Springs kept the hot anions from pairing. So fast a quench leaves more disorder than a real glass has, and the composition may really crystallise or unmix.", "cell": "Number 5 of 6. One cell's values scatter about the glass's.", "atoms_in_the_cell": {"Bi": 6, "Hf": 2, "O": 65, "Ti": 6, "Zr": 20}, "structure": {"method": "A learned potential's quench, last relaxed in r²SCAN+rVV10 by our DFT code.", "cubic_cell_side_angstrom": 10.89, "positions_angstrom": {"Bi": [[2.56, 4.34, 3.47], [3.25, 3.21, 10.73], [0.12, 9.15, 8.35], [0.29, 1.16, 4.72], [7.81, 10.64, 5.26], [8.45, 4.52, 7.94]], "Hf": [[2.43, 6.29, 9.56], [7.98, 7.45, 3.11]], "O": [[7.7, 9.27, 2.19], [7.25, 6.18, 1.64], [9.49, 0.6, 1.97], [9.49, 4.94, 1.17], [5.93, 9.79, 5.54], [2.38, 0.53, 0.77], [10.26, 3.1, 7.84], [2.2, 5.21, 5.56], [6.37, 3.79, 3.4], [10.07, 5.54, 6.55], [7.85, 8.16, 5.07], [9.78, 5.28, 9.62], [6.33, 6.48, 3.99], [2.33, 2.87, 7.46], [2.46, 7.92, 1.53], [0.75, 5.74, 2.87], [6.78, 7.71, 10.16], [5.31, 2.37, 9.79], [4.42, 6.3, 6.76], [0.66, 7.95, 6.56], [5.3, 0.41, 1.57], [7.12, 5.14, 9.77], [3.48, 2.82, 1.97], [1.4, 1.15, 3.02], [5.49, 3.19, 7.05], [4.13, 4.99, 9.07], [7.77, 10.28, 10.72], [10.18, 8.47, 4.06], [3.21, 9.01, 6.87], [0.48, 3.29, 4.92], [4.19, 0.51, 7.37], [4.4, 1.17, 4.39], [9.08, 2.78, 3.56], [1.17, 2.48, 10.33], [7.01, 1.01, 3.69], [2.32, 10.44, 9.0], [5.94, 10.54, 9.17], [1.79, 5.68, 7.85], [6.95, 6.17, 7.19], [5.23, 8.26, 2.05], [5.38, 4.44, 0.81], [10.54, 10.89, 10.35], [4.16, 3.8, 4.99], [4.01, 5.89, 2.86], [0.35, 0.71, 7.68], [8.32, 0.17, 8.11], [4.12, 9.5, 10.74], [9.29, 8.3, 10.02], [5.97, 8.42, 7.79], [1.69, 4.97, 10.86], [3.95, 7.55, 9.2], [9.74, 2.51, 10.73], [1.97, 7.68, 4.14], [7.0, 1.47, 6.22], [9.0, 8.49, 7.37], [0.37, 3.27, 1.78], [4.25, 8.01, 4.84], [0.48, 9.56, 1.5], [2.09, 0.48, 5.77], [7.76, 2.58, 9.03], [3.37, 9.87, 3.36], [9.55, 7.54, 1.58], [9.16, 6.03, 4.05], [7.37, 2.58, 1.03], [1.31, 7.96, 9.84]], "Ti": [[3.75, 7.89, 2.92], [6.51, 3.45, 10.63], [2.2, 0.96, 7.58], [5.81, 5.26, 2.52], [8.11, 1.76, 2.46], [10.79, 4.02, 0.02]], "Zr": [[10.05, 4.5, 3.06], [0.67, 4.23, 6.75], [5.67, 6.48, 8.8], [2.54, 7.23, 6.0], [6.27, 1.44, 8.17], [8.56, 6.45, 10.87], [7.67, 9.21, 8.86], [3.83, 4.33, 6.96], [9.35, 9.6, 0.9], [9.71, 1.44, 8.99], [5.76, 2.56, 4.91], [4.23, 9.58, 8.62], [3.59, 0.86, 2.46], [9.71, 7.4, 5.75], [2.12, 9.49, 0.16], [5.99, 9.69, 0.77], [6.03, 7.5, 5.79], [0.44, 1.31, 1.05], [0.6, 7.76, 2.68], [3.93, 10.2, 5.31]]}}, "density": {"method": "The volume that VASP's r²SCAN+rVV10 gave after the learned potential's quench.", "known_error": "It was 4% from the measured density (root mean square) in 45 oxide glasses and dense films.", "g_per_cm3": 6.12}, "thermal_conductivity": {"method": "Calculated by the harmonic theory of Allen and Feldman, in r²SCAN+rVV10 without spin, by our plane-wave PAW DFT code. That relaxed the cell's atoms again at its volume, to 0.003 eV/Å, and found its force constants by perturbation theory, at 500 eV and Γ. They were interpolated to 4×4×4 wavevectors, with the long-ranged forces of the Born charges. A mode's diffusivity sums its couplings to the others by the heat flux, and we gave that sum's delta function a Gaussian's standard deviation of 1.1 meV, which is four spacings of the lower half of the modes. The modes have Bose–Einstein statistics, and the structure is frozen at every temperature. Anharmonicity, the long free paths of sound waves, any electrons' heat and a film's interfaces are left out.", "known_error": "It usually reads low, and it failed its check on films. For about 55 bulk oxide glasses at room temperature, it gave a median 0.8 of the measured value, and 0.65 to 1.1 for eight in ten. About a quarter of those were measured as diffusivities, which we multiplied by our own heat capacities. For 19 oxide and nitride films the median was 0.8 too, but that range was 0.5 to 1.6, and it predicted the changes between one laboratory's films no better than assuming none. In–Zn and In–Ga–Zn oxides read 0.45 to 0.75, and no oxide of Hf or Zr could be checked. Other temperatures are nearly unchecked, and the cold values can be much lower still, as Si₃N₄'s was at 100 K.", "at_300_k_w_per_m_k": 0.892, "along_x_y_and_z_at_300_k_w_per_m_k": [0.892, 0.943, 0.839], "by_temperature_w_per_m_k": {"100 K": 0.411, "150 K": 0.597, "200 K": 0.732, "250 K": 0.826, "300 K": 0.892, "400 K": 0.972, "500 K": 1.02, "600 K": 1.04}}, "dielectric_response": {"method": "Perturbation theory in r²SCAN+rVV10 by our DFT code, on a shifted 2×2×2 mesh, with the ions' part from the harmonic modes at Γ. One soft mode can dominate that part in a cell.", "known_error": "These weren't themselves checked against measurements. In 356 oxide cells both constants were a median 2% above those of a method in VASP, whose static constant erred by about 25% against measured oxides. That one was 1.6 to 1.8 times too high for five of nine films with much La or Zr, and only 0.4 to 0.6 of the four highest measured constants, those of Nb₂O₅, SrTa₂O₆, LaLuO₃ and a bismuth borate.", "electronic_dielectric_constant": 4.96, "static_dielectric_constant": 24.3, "mean_born_charges_e": {"Bi": 4.37, "Hf": 4.85, "O": -2.63, "Ti": 4.88, "Zr": 5.3}}, "notes_on_the_results": {"remarks": ["2 of the 6 melts showed Bragg peaks at first, and ended amorphous only when cooled again, faster."]}, "run_times": ["r²SCAN+rVV10 relaxation, perturbation theory with a field and Allen–Feldman sums in our DFT code (99 atoms): 525 s on 16 vCPUs (AMD EPYC)."]}